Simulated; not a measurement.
{"formula": "SrAlSi5O2N7", "space_group": "P1", "property": "elastic stiffness", "method": {"name": "r²SCAN, from the stresses under strains of about 1% with the atoms relaxed, at 0 K", "program": "dft", "known_error": "In our tests of r²SCAN on semiconductors and insulators without moments, the bulk modulus was typically 6% from the measured one (167 crystals), and the shear modulus 4%, mostly too high (57)."}, "notes": ["The constants are the independent ones, in Voigt's notation, with x along a and y in the plane of a and b.", "The first three moduli are a polycrystal's, as Hill's means of Reuss's and Voigt's bounds, and they give the sound speeds and the Debye temperature. The hydrostatic bulk modulus is a single crystal's, in the limit of zero pressure. The minimum conductivity is Cahill's estimate of what vibrations alone would carry in the same solid fully disordered, at high temperature, and isn't the crystal's.", "An elastically stable crystal can still have unstable vibrations.", "The remaining notes are on the crystal's structure and ground state.", "The gap in r²SCAN is typically 20 to 30% too narrow, by our tests."], "values": {"bulk_modulus_GPa": 152, "shear_modulus_GPa": 74.9, "young_modulus_GPa": 193, "poisson_ratio": 0.29, "elastically_stable": true, "elastic_constants_GPa": {"C11": 298, "C12": 84.8, "C13": 61.1, "C22": 294, "C23": 131, "C33": 294, "C44": 48.0, "C55": 84.5, "C66": 84.9, "C14": 39.7, "C15": -11.4, "C16": 6.0, "C24": -0.1, "C25": -3.7, "C26": -9.2, "C34": 24.9, "C35": -11.3, "C36": 0.3, "C45": 4.1, "C46": -10.5, "C56": -30.7}, "density_g_per_cm3": 3.27, "hydrostatic_bulk_modulus_GPa": 144, "bulk_modulus_bounds_GPa": [144, 160], "shear_modulus_bounds_GPa": [65.7, 84.1], "universal_anisotropy_index": 1.5, "bulk_over_shear_modulus": 2.03, "young_moduli_along_x_y_z_GPa": [236, 213, 221], "linear_compressibilities_along_x_y_z_per_TPa": [2.99, 1.43, 2.51], "longitudinal_sound_speed_km_per_s": 8.77, "transverse_sound_speed_km_per_s": 4.78, "mean_sound_speed_km_per_s": 5.33, "debye_temperature_K": 690, "minimum_lattice_thermal_conductivity_W_per_m_K": 1.9}, "structure": {"cell": {"a": 4.897, "b": 6.782, "c": 6.814, "alpha": 74.94, "beta": 69.41, "gamma": 68.91}, "sites": [["Sr", "1a", 0, 0, 0], ["Al", "1a", 0.5637, 0.4952, 0.1316], ["Si", "1a", 0.065, 0.2982, 0.3182], ["Si", "1a", 0.2277, 0.8231, 0.4648], ["Si", "1a", 0.2449, 0.4329, 0.8385], ["Si", "1a", 0.5581, 0.1079, 0.518], ["Si", "1a", 0.7322, 0.624, 0.6439], ["O", "1a", 0.3531, 0.7394, 0.2334], ["O", "1a", 0.8157, 0.4651, 0.4758], ["N", "1a", 0.0548, 0.651, 0.6694], ["N", "1a", 0.3768, 0.193, 0.754], ["N", "1a", 0.4328, 0.2638, 0.3018], ["N", "1a", 0.5072, 0.5268, 0.8728], ["N", "1a", 0.5132, 0.8595, 0.5328], ["N", "1a", 0.958, 0.0652, 0.4276], ["N", "1a", 0.9814, 0.4039, 0.0828]], "relaxed_in": "r²SCAN", "starting_structure": "a calculated one from the Materials Project"}, "ground_state": {"method": "r²SCAN", "program": "dft", "energy_above_hull_meV_per_atom": 21, "magnetic_order": "none"}, "run_times": {"this_property": ["r²SCAN relaxation in a fixed cell for the elastic constants, 6 runs (16 atoms, 108 k-points): from 10 s (2 steps) to 36 s (5 steps) on 16 vCPUs (AMD EPYC), summing to 2.4 min.", "r²SCAN relaxation in a fixed cell for the elastic constants, 7 runs (16 atoms, 108 k-points): from 43 s to 2.1 min (both of those: 5 steps) on 4 vCPUs (Intel Xeon), summing to 8.5 min.", "Together these used 72 vCPU-minutes."]}}